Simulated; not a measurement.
{"formula": "RbKSiS3", "space_group": "C2/m", "property": "band gap", "method": {"name": "HSE06, without phonons or spin–orbit coupling, but for the values that name the coupling", "program": "dft", "known_error": "In our tests on 150 semiconductors to which it gave 1 to 4 eV, HSE06 missed the measured gap by 0.3 eV on average, and was up to about 1 eV too narrow in ionic ones."}, "notes": ["Coordinates of k are in the reciprocal axes of the conventional cell."], "values": {"band_gap_eV": 3.84, "gap_type": "indirect", "valence_top_at": "Γ", "conduction_bottom_at": "zone-boundary point k = (1, 0, −0.5)", "least_direct_gap_eV": 3.92, "least_direct_gap_at": "zone-boundary point k = (1, 0, −0.5)", "band_gap_with_spin_orbit_eV": 3.84}, "structure": {"cell": {"a": 13.04, "b": 6.716, "c": 9.428, "beta": 126.42}, "sites": [["Rb", "4i", 0.1966, 0, 0.8143], ["K", "4i", 0.4188, 0, 0.6373], ["Si", "4i", 0.1199, 0, 0.1841], ["S", "4g", 0, 0.2411, 0], ["S", "4i", 0.1171, 0, 0.4012], ["S", "4i", 0.2977, 0, 0.2332]], "relaxed_in": "r²SCAN+rVV10", "starting_structure": "a calculated one, made by putting other elements into a structure from the Materials Project or the Crystallography Open Database and relaxing it with the learned potential PET-OMat"}, "ground_state": {"method": "r²SCAN+rVV10", "program": "dft", "energy_above_hull_meV_per_atom": 0, "band_gap_eV": 3.14, "magnetic_order": "none"}, "notes_on_the_results": {"notes": ["Spin–orbit coupling doesn't change the gap in r²SCAN on this structure, and so is taken not to change HSE06's."]}, "run_times": {"this_property": ["HSE06 single point with band energies (12 atoms, 18 k-points, bands at 5 k-points): 11 s on 16 vCPUs (Intel Xeon).", "r²SCAN single point, 2 runs (12 atoms): 10 s (36 k-points) and 18 s (120 k-points) on 4 vCPUs (Intel Xeon).", "r²SCAN single point with band energies (12 atoms, 36 k-points, bands at 76 k-points): 8 s on 16 vCPUs (Intel Xeon).", "r²SCAN single point with band energies, 2 runs (12 atoms, 36 k-points, bands at 22 k-points): 16 to 17 s each on 4 vCPUs (Intel Xeon).", "r²SCAN+SOC single point with band energies (12 atoms, 36 k-points, with a search for the band edges over many further k-points): 9 s on 16 vCPUs (Intel Xeon).", "Together these used 12 vCPU-minutes.", "Of these, the runs added for a study of the band edges with spin–orbit coupling (methods run: r²SCAN, r²SCAN+SOC) used 8.6 vCPU-minutes.", "A calculation may also rest on runs that weren't added for it."]}}